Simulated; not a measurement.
{"formula": "Ca3Hf2ZrN6", "space_group": "C2/m", "property": "band gap", "method": {"name": "HSE06, without phonons or spin–orbit coupling, but for the values that name the coupling", "program": "dft", "known_error": "In our tests on 150 semiconductors to which it gave 1 to 4 eV, HSE06 missed the measured gap by 0.3 eV on average, and was up to about 1 eV too narrow in ionic ones."}, "notes": ["The change that spin–orbit coupling makes to the gap is from HSE06 made self-consistent with it.", "Coordinates of k are in the reciprocal axes of the conventional cell."], "values": {"band_gap_eV": 1.43, "gap_type": "indirect", "valence_top_at": "Γ", "conduction_bottom_at": "zone-boundary point k = (0.5, 0.5, −0.5)", "least_direct_gap_eV": 2.26, "least_direct_gap_at": "zone-boundary point k = (0.5, 0.5, −0.5)", "band_gap_with_spin_orbit_eV": 1.39, "least_direct_gap_with_spin_orbit_eV": 2.17}, "structure": {"cell": {"a": 5.697, "b": 9.867, "c": 5.901, "beta": 108.77}, "sites": [["Ca", "2a", 0, 0, 0], ["Ca", "4g", 0, 0.3333, 0], ["Hf", "4h", 0, 0.1667, 0.5], ["Zr", "2d", 0, 0.5, 0.5], ["N", "4i", 0.2357, 0, 0.7136], ["N", "8j", 0.2389, 0.3322, 0.7136]], "relaxed_in": "r²SCAN", "starting_structure": "a calculated one from the Alexandria database"}, "ground_state": {"method": "r²SCAN", "program": "dft", "energy_above_hull_meV_per_atom": 1, "band_gap_eV": 0.85, "band_gap_with_spin_orbit_eV": 0.82, "magnetic_order": "none"}, "run_times": {"this_property": ["HSE06 single point with band energies, 3 runs (12 atoms): from 13 s (3×3×3 k-mesh, bands at 1 k-point) to 34 s (100 k-points, bands at 1 k-point) on 16 vCPUs (AMD EPYC), summing to 81 s.", "HSE06+SOC single point with band energies (12 atoms, 3×3×3 k-mesh, bands at 1 k-point): 81 s on 16 vCPUs (AMD EPYC).", "Together these used 43 vCPU-minutes."]}}